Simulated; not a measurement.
{"film": "amorphous In–Zn oxide (In:Zn = 1:2)", "defect": "an oxygen vacancy", "method": "Plane-wave PAW DFT in VASP 6.6.1, with the potentials In_d, Ga_d_GW, Zn, O and H, at 450 eV, in a periodic amorphous cell of about 72 metal atoms, made self-consistent at the one k-point (¼, ¼, ¼). Each run begins with a rough one in PBEsol, which in a charged cell gives a BRMIX warning, as it starts from neutral atoms. Every run is a single point at a structure that r²SCAN relaxed in our DFT code, in a cell that a learned potential had quenched. A defect's structure is a minimum from a search about one site. It needn't be the lowest there, nor its charge the stable one. The cell has one defect for about 100 O, and a uniform background cancels any charge. Its O are matched to the perfect film's by the least movement, which also names any vacant site, and a distance from the defect is from the nearest of that site and its H. The O K edge is the absorption of X-rays by one O's 1s electron, in the dipole approximation, as the mean of three polarisations. The cell is made self-consistent, without spin, with a whole 1s electron or half of one taken from that O and from the cell, in the meta-GGA r²SCAN or LAK. With that density held, the empty levels are found at four special k-points. A line's energy is its level, plus the cost in total energy of the whole hole in the same functional, plus one constant for each method, which puts crystalline ZnO's highest peak at 537.6 eV, the median of seven published spectra, which span 1.1 eV. Lines are Gaussians, 1 eV wide at half height, and there are no vibrations or excitations of a second electron. Everything is for 528 to 548 eV. The edge is where the cross-section first reaches 0.25 Mb, the mean energy is weighted by it, and a peak is a maximum that stands out by 3% of the highest. An initial-state shift is the depth of r²SCAN's 1s level with no hole, less the mean in the perfect cell. For that, the levels of the half of the atoms that lie furthest from the defect are aligned with the perfect cell's. The O is the hydroxyl's, or at a vacancy the one within 4 Å whose level the vacancy changes most, up or down. It's compared with the O at the same site of the perfect film. A film's spectrum would be the mean over all its O. The initial-state shifts aren't corrected for the charged defect's periodic images or background. In, Ga and Zn count as bonded to O within 2.65, 2.35 and 2.5 Å, and to H within 2.45, 2.2 and 2.25, and H to O within 1.3.", "film's_making": "The film is modelled by 7 cubic, periodic and stoichiometric cells of 156 atoms, with no surface and no hydrogen of their own. A learned potential cooled each from a melt, at 10 K/ps from 1,900 to 700 K, at no pressure. 1 more of this film's cells was dropped for beginning to crystallise. r²SCAN relaxed the cells to zero pressure, though a cube keeps a shear stress of about 1 GPa, and aged them: it put a vacancy (neutral, and +2) or a proton at each O, or a hydride beside each metal atom, relaxed, undid that and relaxed again, and kept any form that was over 0.04 eV lower with no O–O or metal–metal bond. A wider search can still find lower ones. A sputtered or ALD film isn't made so, and its structure may differ.", "known_errors": "At three sites in r²SCAN with a whole hole, a 3×3×3 mesh in place of the four k-points changed the cross-section by 1% on average, and moved the edge and peaks by at most 0.1 eV, though a faint peak can come or go. No larger cell was tried, and no second code has repeated a spectrum.", "lab_check": "Six measured peaks of crystalline β-Ga₂O₃, In₂O₃ and Mg(OH)₂ were compared with our nearest ones. On the scale that we had fixed beforehand, from the highest peaks of ZnO and MgO, r²SCAN's with a whole hole were 1.0 eV off on average, or 30% of the peaks' spacing, which misses our bar of 15%. That matched different peaks of MgO, so after seeing the spectra we set the scale here on ZnO alone. On it the miss is 0.5 eV (15%) with a whole hole in either functional, which is no fresh test. Half a hole does as well on the oxides, but gives no separate first peak in the hydroxide. The heights weren't checked, and we found no measured spectrum of a film like these or of a defect.", "series": "O K edges: oxygen vacancies in amorphous In–Zn oxide (In:Zn = 1:2)", "cell": {"name": "cell 4, site 88", "atoms_with_no_defect": "In24 Zn48 O84", "side_Å": 12.48, "film's_density_g/cm³": 6.17}, "charge": "+2", "metals_about_the_vacant_site_in_the_perfect_film": "In2Zn", "atoms_within_4_Å_of_the_defect_or_described_below,_by_their_numbers_in_this_cell,_xyz_in_Å": "the vacant site: 0.00 0.00 0.00; In 3: 1.26 -0.99 1.40; Zn 30: 0.19 1.96 -0.96; O 72: -0.90 -0.75 1.93; In 6: -0.34 -1.68 -1.56; O 89: -1.04 1.03 -1.92; Zn 57: -2.48 -0.23 0.88; O 118: -2.02 -1.70 -0.42; O 112: 0.46 -2.72 0.52; O 109: 3.02 -0.70 0.21; O 98: 1.50 0.57 2.75; Zn 35: -1.39 -2.59 1.23; O 105: 0.41 3.12 0.51; O 131: 1.57 -1.47 -2.37; Zn 47: 1.56 2.28 1.92; O 99: -3.06 1.50 0.39; Zn 24: -0.48 0.48 3.37; O 122: 1.83 2.09 -2.09; Zn 62: -0.63 0.39 -3.75; O 146: -1.30 2.12 2.95; O 144: -1.54 -1.32 -3.32; In 11: -1.95 3.16 1.25; In 1: -3.06 1.88 -1.71", "about_this_form": ["A wider search in r²SCAN has since found a lower form at this site and charge."], "O": "atom 122", "is": "the most changed O within 4 Å", "neighbours_(and_how_many_O_each_metal_has)": "Zn at 1.99 Å (3 O), Zn at 2.01 Å (4 O), In at 2.14 Å (5 O), In at 2.19 Å (6 O)", "from_the_defect_Å": 3.48, "in_the_perfect_film": "Zn at 2.00 Å (4 O), Zn at 2.07 Å (5 O), In at 2.11 Å (5 O), In at 2.17 Å (6 O)", "moved_from_there_Å": 0.15, "initial-state_shift_in_r²SCAN_eV": 0.4, "of_which_the_change_from_the_perfect_film_eV": 0.46, "absorption_in_the_perfect_film": {"cross-section_in_Mb_at_every_0.5_eV_from_528_eV": {"r²SCAN, whole hole": "0.00 0.00 0.00 0.00 0.01 0.03 0.09 0.22 0.40 0.57 0.69 0.82 0.84 0.77 0.75 0.80 0.81 0.78 0.80 0.84 0.80 0.71 0.69 0.68 0.63 0.59 0.53 0.46 0.40 0.32 0.26 0.24 0.25 0.26 0.28 0.30 0.34 0.39 0.39 0.41 0.42", "r²SCAN, half a hole": "0.00 0.00 0.00 0.01 0.02 0.07 0.15 0.27 0.43 0.57 0.71 0.82 0.80 0.75 0.82 0.91 0.90 0.89 0.96 0.98 0.93 0.91 0.90 0.85 0.82 0.80 0.74 0.63 0.49 0.37 0.31 0.30 0.30 0.31 0.34 0.37 0.41 0.43 0.45 0.47 0.44", "LAK, whole hole": "0.00 0.00 0.00 0.00 0.01 0.03 0.09 0.23 0.40 0.56 0.68 0.81 0.84 0.77 0.74 0.78 0.78 0.75 0.77 0.81 0.76 0.67 0.66 0.64 0.59 0.55 0.51 0.45 0.39 0.32 0.26 0.24 0.25 0.26 0.28 0.30 0.34 0.38 0.38 0.40 0.42"}, "peaks_in_eV_(and_Mb)": {"r²SCAN, whole hole": "533.8 (0.85), 535.7 (0.81), 537.5 (0.84)", "r²SCAN, half a hole": "533.6 (0.83), 535.6 (0.92), 537.3 (0.99)", "LAK, whole hole": "533.8 (0.85), 535.7 (0.79), 537.5 (0.81)"}, "edge_eV": {"r²SCAN, whole hole": 531.59, "r²SCAN, half a hole": 531.41, "LAK, whole hole": 531.57}, "mean_energy_eV": {"r²SCAN, whole hole": 538.41, "r²SCAN, half a hole": 538.59, "LAK, whole hole": 538.4}}, "absorption_with_the_defect": {"cross-section_in_Mb_at_every_0.5_eV_from_528_eV": {"r²SCAN, whole hole": "0.00 0.00 0.00 0.00 0.00 0.02 0.09 0.30 0.59 0.79 0.80 0.87 0.91 0.73 0.57 0.58 0.67 0.71 0.73 0.71 0.69 0.62 0.55 0.55 0.58 0.60 0.57 0.55 0.52 0.45 0.41 0.36 0.32 0.33 0.35 0.33 0.33 0.36 0.38 0.39 0.40", "r²SCAN, half a hole": "0.00 0.00 0.00 0.00 0.01 0.07 0.19 0.39 0.60 0.74 0.84 1.00 0.96 0.72 0.65 0.75 0.81 0.85 0.86 0.86 0.82 0.70 0.66 0.68 0.72 0.74 0.74 0.72 0.63 0.56 0.48 0.42 0.40 0.40 0.39 0.38 0.40 0.41 0.43 0.45 0.46", "LAK, whole hole": "0.00 0.00 0.00 0.00 0.00 0.02 0.12 0.35 0.61 0.77 0.74 0.83 0.90 0.74 0.56 0.57 0.65 0.69 0.70 0.67 0.64 0.59 0.53 0.53 0.55 0.56 0.54 0.53 0.51 0.45 0.41 0.36 0.32 0.33 0.35 0.34 0.32 0.35 0.37 0.37 0.39"}, "peaks_in_eV_(and_Mb)": {"r²SCAN, whole hole": "533.8 (0.93), 537.0 (0.73), 540.4 (0.60)", "r²SCAN, half a hole": "533.7 (1.03), 537.5 (0.86), 541.0 (0.74)", "LAK, whole hole": "532.6 (0.77), 533.9 (0.91), 536.9 (0.70), 540.4 (0.56), 545.1 (0.35)"}, "edge_eV": {"r²SCAN, whole hole": 531.4, "r²SCAN, half a hole": 531.16, "LAK, whole hole": 531.31}, "mean_energy_eV": {"r²SCAN, whole hole": 538.47, "r²SCAN, half a hole": 538.57, "LAK, whole hole": 538.44}}, "change_from_the_perfect_film_eV": {"edge": {"r²SCAN, whole hole": -0.19, "r²SCAN, half a hole": -0.26, "LAK, whole hole": -0.26}, "mean energy": {"r²SCAN, whole hole": 0.05, "r²SCAN, half a hole": -0.02, "LAK, whole hole": 0.04}}, "run_times": ["r²SCAN ground state, with core levels and field gradients, in VASP, 2 runs (155 to 156 atoms): 492 to 675 s each on 16 vCPUs (AMD EPYC, Intel Xeon).", "r²SCAN single point with a core hole, and its absorption at that density, in VASP, 2 runs (155 to 156 atoms): 1,336 to 1,380 s each on 16 vCPUs (AMD EPYC).", "r²SCAN single point with half a core hole, and its absorption at that density, in VASP, 2 runs (155 to 156 atoms): 1,337 to 1,581 s each on 16 vCPUs (Intel Xeon).", "LAK single point with a core hole, and its absorption at that density, in VASP, 2 runs (155 to 156 atoms): 1,645 to 1,800 s each on 16 vCPUs (AMD EPYC).", "LAK ground state, with core levels and field gradients, in VASP, 2 runs (155 to 156 atoms): 504 to 681 s each on 16 vCPUs (AMD EPYC)."]}